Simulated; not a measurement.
{"series": "A molecule parts over two of the surface's atoms (the etchant: HCl; the proton's relay: none; the earlier steps: 3 × HCl on one cation; the atoms to which its halves are drawn: a cation and O)", "what_changes": "the surface and its site", "about": "These values are gathered from the members' own records, and the series may have further members that aren't given here. A pair of members is compared in the methods that have both. The methods disagree on it if two put it in opposite orders, each by more than any stated margin, and it's otherwise too close to tell if one is within that margin. Signs are counted likewise. A percentage is null where the mean size is within the margin. Agreement between methods doesn't show that they're right.", "quantities": [{"quantity": "the adsorption energy, in eV", "methods_and_checks": ["Plane-wave PAW DFT on slabs in VASP 6.6.1, with no zero-point terms. A learned potential proposed the structures, r²SCAN+rVV10 converged them, and any other method is a single point on those. This sort of step hasn't been checked against measurements. Where 17 saddles from the same search were set against experiments, mostly for small molecules on silicon and metals, r²SCAN+rVV10's energy from the gas was off by 0.38 eV on average (70% of their mean size), and too low in 16. These checks, and any counts of repeated searches, are from calculations in our DFT code, another code. The quickest 26 of 28 steps that were searched afresh in both codes had the same sort of outcome, though in one a search found only a part of the path. Their r²SCAN+rVV10 barriers and other energies differed by a mean 0.018 eV (under 2%), and by at most 0.05 eV but for two reaction energies (0.13 and 0.28 eV), whose searches probably found different products. The other 2 weren't compared. RPBE has no dispersion term, so can put a state that dispersion binds, as it does a large adsorbed molecule, far too high. The methods' agreement is therefore also counted without it."], "members": [{"member": "bare monoclinic ZrO₂(001); Zr and O", "note": "Its own record lists a doubt. Its path starts with one bond already parted, for which no saddle was located.", "r²SCAN+rVV10": -0.42, "HSE06-D3(BJ)": -0.4, "rev-vdW-DF2": -0.35, "RPBE": 0.09}, {"member": "bare rutile GeO₂(110); Ge and O", "note": "Its own record lists a doubt.", "r²SCAN+rVV10": -0.44, "HSE06-D3(BJ)": -0.4, "rev-vdW-DF2": -0.38, "RPBE": 0.26}], "agreement": {"margin": 0.03, "all methods but RPBE": {"on_each_member's_sign": {"agree": 2, "disagree": 0}, "on_each_pair's_order": {"agree": 0, "disagree": 0, "too_close_to_tell": 1}}, "all methods": {"on_each_member's_sign": {"agree": 0, "disagree": 2}, "on_each_pair's_order": {"agree": 0, "disagree": 0, "too_close_to_tell": 1}}, "HSE06-D3(BJ) against r²SCAN+rVV10": {"on_each_member's_sign": {"agree": 2, "disagree": 0}, "on_each_pair's_order": {"agree": 0, "disagree": 0, "too_close_to_tell": 1}, "mean_difference": 0.03, "mean_absolute_difference_as_percent_of_the_mean_size": 7.0, "mean_absolute_difference_in_changes_between_members_as_percent_of_their_mean_size": null}, "rev-vdW-DF2 against r²SCAN+rVV10": {"on_each_member's_sign": {"agree": 2, "disagree": 0}, "on_each_pair's_order": {"agree": 0, "disagree": 0, "too_close_to_tell": 1}, "mean_difference": 0.065, "mean_absolute_difference_as_percent_of_the_mean_size": 15.1, "mean_absolute_difference_in_changes_between_members_as_percent_of_their_mean_size": null}, "RPBE against r²SCAN+rVV10": {"on_each_member's_sign": {"agree": 0, "disagree": 2}, "on_each_pair's_order": {"agree": 0, "disagree": 0, "too_close_to_tell": 1}, "mean_difference": 0.605, "mean_absolute_difference_as_percent_of_the_mean_size": 140.7, "mean_absolute_difference_in_changes_between_members_as_percent_of_their_mean_size": null}}}]}